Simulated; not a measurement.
{"formula": "Ba2BiInSe5", "space_group": "Cmc2_1", "property": "surface energy and band edges", "of": {"face": "(1 0 0)", "termination": "half a plane of Ba2BiInSe5, with Ba2BiInSe5 at 2.16 Å beneath it as cut"}, "method": {"name": "r²SCAN+rVV10 on a slab, with HSE06 for the band edges that are marked so", "program": "dft", "known_error": "In our tests on ten faces, ionisation energies were on average 0.4 eV off in HSE06 and 0.8 in r²SCAN, and up to 1.1 and 1.7 too low (MgO), and seven faces' affinities 0.3 and 0.4 eV off on average, and up to 0.9 and 1.2; the surface energy is untested."}, "notes": ["The band edges are the crystal's own, and leave out the face's states in the gap.", "The cut leaves half of one plane on each side, and a face that ends in a whole plane can have very different values.", "The cut breaks 9.5 Ba–Se (3.26 to 3.51 Å), 3.2 Bi–Se (2.90 to 3.05 Å) and 1.6 In–Se (2.63 Å) bonds per nm², for the two new faces together.", "The slab is bare and stoichiometric. A learned potential (PET-OMat) chose its cut and starting positions, from which r²SCAN+rVV10 relaxed it, with its middle held. A reconstruction may have been missed."], "caution": "The crystal's structure or ground state is in some doubt; see the notes after the results.", "values": {"surface_energy_J_per_m2": 0.72, "ionisation_energy_eV": 4.88, "electron_affinity_eV": 3.47, "ionisation_energy_hse06_eV": 5.05, "electron_affinity_hse06_eV": 3.27, "gap_at_face_eV": 1.3, "filled_surface_states_above_valence_top_eV": 0.11, "tensile_surface_stress_averaged_over_directions_N_per_m": 0.2, "outer_atoms_move_out_from_slab_middle_A": {"Ba": -0.17, "Bi": -0.43, "In": -0.41, "Se": {"least": -0.08, "greatest": 0.25}}}, "structure": {"cell": {"a": 4.325, "b": 19.093, "c": 13.23}, "sites": [["Ba", "4a", 0, 0.1134, 0], ["Ba", "4a", 0, 0.129, 0.3735], ["Bi", "4a", 0, 0.2163, 0.6632], ["In", "4a", 0, 0.442, 0.2438], ["Se", "4a", 0, 0.045, 0.6322], ["Se", "4a", 0, 0.2847, 0.0177], ["Se", "4a", 0, 0.3125, 0.32], ["Se", "4a", 0, 0.3585, 0.6843], ["Se", "4a", 0, 0.4957, 0.914]], "relaxed_in": "r²SCAN+rVV10", "starting_structure": "a measured one from the Crystallography Open Database", "slab": {"atoms": 144, "thickness_A": 17.3, "surface_cell": {"a": 13.23, "b": 19.09, "gamma": 90.0}}}, "ground_state": {"method": "r²SCAN+rVV10", "program": "dft", "energy_above_hull_meV_per_atom": 0, "magnetic_order": "none"}, "notes_on_the_results": {"notes": ["Relaxing forms new In–Se bonds of 2.75 Å in place of severed ones.", "The values leave out spin–orbit coupling, which takes the crystal's gap from 1.41 to 1.31 eV, and can move both band edges.", "Another cut of this face gives 0.74 J/m².", "The remaining notes are on the crystal's structure and ground state.", "Spin–orbit coupling narrows the gap in r²SCAN+rVV10 little, if at all. In our tests on such compounds of Pb, Bi or Po, that gap was typically 20 to 30% narrower than HSE06's, which may itself be too wide."]}, "run_times": {"this_property": ["The learned potential PET-OMat, first guess at the structure, which DFT may not use (18 atoms): 8 s on 4 vCPUs (Intel Xeon).", "The learned potential PET-OMat, screening and relaxations of candidate slabs, 4 runs (at most 128 atoms): from 44 s (1 face) to 7.0 min (14 faces) on 16 vCPUs (AMD EPYC), summing to 11 min.", "r²SCAN+rVV10 relaxation in a fixed cell, 2 runs (36 atoms, 8 k-points, cell with vacuum): 1.9 min (8 steps) and 3.3 min (5 steps) on 4 vCPUs.", "r²SCAN+rVV10 single point (36 atoms, 10 k-points, cell with vacuum): 55 s on 16 vCPUs (Intel Xeon).", "r²SCAN+rVV10 single point, 3 runs: from 38 s (18 atoms, 30 k-points) to 2.6 min (18 atoms, 70 k-points) on 4 vCPUs, summing to 4.3 min.", "r²SCAN+rVV10 relaxation in a fixed cell, 7 runs (cell with vacuum): from 46 s (36 atoms, 4 k-points, 7 steps) to 4.7 min (144 atoms, 2 k-points, 8 steps) on 16 vCPUs (AMD EPYC), summing to 16 min.", "r²SCAN+rVV10 single point, 19 runs: from 32 s (90 atoms, 1 k-point, cell with vacuum) to 4.6 min (54 atoms, 52 k-points, cell with vacuum) on 16 vCPUs (AMD EPYC), summing to 36 min.", "r²SCAN+rVV10 single point, 4 runs: from 36 s (36 atoms, 3 k-points, cell with vacuum) to 49 s (18 atoms, 48 k-points) on 4 vCPUs (AMD EPYC), summing to 2.7 min.", "r²SCAN+rVV10 single point with band energies, 4 runs (cell with vacuum): from 2.4 min (54 atoms, 10 k-points, bands at 21 k-points) to 12 min (144 atoms, 4 k-points, bands at 9 k-points) on 16 vCPUs (AMD EPYC), summing to 27 min.", "r²SCAN+rVV10 single point with band energies, 2 runs (18 atoms, bands at 1 k-point): 28 s (20 k-points) and 34 s (40 k-points) on 4 vCPUs (AMD EPYC).", "HSE06 single point with band energies (18 atoms, 24 k-points, bands at 1 k-point): 67 s on 32 vCPUs (AMD EPYC).", "HSE06 single point, 3 runs (cell with vacuum): from 77 s (36 atoms, 3 k-points) to 2.9 min (90 atoms, 1 k-point) on 16 vCPUs (AMD EPYC), summing to 6.6 min.", "Together these used 28 vCPU-hours.", "These runs were for 8 cuts of its faces together."]}}